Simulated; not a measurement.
{"formula": "Mg2ZnS3", "space_group": "Cc", "property": "Seebeck coefficient against doping and temperature", "of": {"carriers": "electrons"}, "method": {"name": "Boltzmann equation at a constant relaxation time, on HSE06's bands with spin–orbit coupling, as our own script fitted them to its levels and r²SCAN's", "program": "The DFT code and BoltzTraP2 26.3.1"}, "notes": ["BoltzTraP2 interpolated the bands from 266 k-points that symmetry leaves distinct, and misses further points near the edges by about 1 meV.", "Each mass is that of one parabolic band with as many electrons and the same conductivity or Seebeck coefficient.", "The values without an axis are for grains of all orientations side by side. In so low a symmetry the axes are the conductivity's principal ones, which are found anew at each doping and temperature.", "While one sign of carrier conducts, the coefficient depends on how the relaxation time changes with energy, and not on its length. The second set of values has scattering in proportion to the density of states, which in doped crystals missed measurements by more, nearly always falling short, and sometimes had the wrong sign.", "Doping only moves the Fermi level in the static crystal's bands, which is crude at 10²¹ per cm³. Phonon drag and polarons are left out, and whether the crystal can be so doped or so heated isn't calculated.", "The remaining notes are on the crystal's structure and ground state.", "The gap in r²SCAN is typically 20 to 30% too narrow, by our tests."], "caution": "Some of these results are doubtful; see the notes after them.", "structure": {"cell": {"a": 6.821, "b": 11.833, "c": 6.811, "beta": 109.32}, "sites": [["Mg", "4a", 0, 0.0836, 0], ["Mg", "4a", 0.001, 0.2529, 0.5003], ["Zn", "4a", 0.0017, 0.4187, 0.0016], ["S", "4a", 0.3662, 0.4156, 0.1202], ["S", "4a", 0.3795, 0.2439, 0.6211], ["S", "4a", 0.3816, 0.0777, 0.1346]], "relaxed_in": "r²SCAN", "starting_structure": "a calculated one from the Alexandria database"}, "values": {"net_doping_per_cm3": [1e+18, 1e+19, 1e+20, 1e+21], "seebeck_coefficient_microvolt_per_K": {"300 K": [-316, -138, -36, null], "600 K": [-406, -216, -73, null], "900 K": [-462, -269, -112, null]}, "seebeck_coefficient_with_scattering_by_density_of_states_microvolt_per_K": {"300 K": [-267, -101, -18, null], "600 K": [-356, -169, -37, null], "900 K": [-406, -214, -55, null]}, "seebeck_coefficient_by_axis_microvolt_per_K": {"best conducting": {"300 K": [-316, -138, -37, null], "600 K": [-406, -216, -73, null], "900 K": [-463, -269, -112, null]}, "second": {"300 K": [-316, -138, -36, null], "600 K": [-406, -215, -72, null], "900 K": [-462, -269, -112, null]}, "third": {"300 K": [-316, -138, -36, null], "600 K": [-406, -215, -72, null], "900 K": [-462, -268, -112, null]}}, "conductivity_over_relaxation_time_1e18_per_ohm_m_s": {"300 K": [0.11, 1.1, 9.6, null], "600 K": [0.11, 1.0, 9.4, null], "900 K": [0.1, 1.0, 9.1, null]}, "conductivity_over_relaxation_time_by_axis_1e18_per_ohm_m_s": {"best conducting": {"300 K": [0.11, 1.1, 9.8, null], "600 K": [0.11, 1.1, 9.6, null], "900 K": [0.1, 1.0, 9.3, null]}, "second": {"300 K": [0.11, 1.1, 9.5, null], "600 K": [0.11, 1.0, 9.3, null], "900 K": [0.1, 1.0, 9.0, null]}, "third": {"300 K": [0.11, 1.1, 9.4, null], "600 K": [0.1, 1.0, 9.2, null], "900 K": [0.1, 0.98, 8.9, null]}}, "fermi_level_above_the_conduction_band_bottom_eV": {"300 K": [-0.03, 0.06, 0.29, null], "600 K": [-0.11, 0.02, 0.28, null], "900 K": [-0.22, -0.03, 0.26, null]}, "conductivity_mass_in_electron_masses": {"300 K": [0.26, 0.26, 0.3, null], "600 K": [0.27, 0.27, 0.3, null], "900 K": [0.28, 0.28, 0.31, null]}, "seebeck_mass_in_electron_masses": {"300 K": [0.25, 0.25, 0.26, null], "600 K": [0.25, 0.25, 0.27, null], "900 K": [0.26, 0.26, 0.3, null]}, "highest_power_factor_over_relaxation_time_1e10_W_per_m_K2_s": {"300 K": 2.1, "600 K": 7.3, "900 K": 20}, "doping_at_that_power_factor_per_cm3": {"300 K": 1e+19, "600 K": 3e+20, "900 K": 3e+20}, "seebeck_coefficient_at_that_power_factor_microvolt_per_K": {"300 K": -130, "600 K": -58, "900 K": -90}, "with_a_coefficient_of_at_least_100_microvolt_per_K": {"highest_power_factor_over_relaxation_time_1e10_W_per_m_K2_s": {"600 K": 5.7, "900 K": 12}, "doping_at_that_power_factor_per_cm3": {"600 K": 3e+19, "900 K": 1e+20}, "seebeck_coefficient_at_that_power_factor_microvolt_per_K": {"600 K": -135, "900 K": -101}}, "gap_of_these_bands_eV": 4.08}, "ground_state": {"method": "r²SCAN", "program": "dft", "energy_above_hull_meV_per_atom": 31, "magnetic_order": "none"}, "notes_on_the_results": {"notes": ["The bands are r²SCAN's, corrected by a fit to HSE06's own levels at 39 k-points. Near the edges the fit misses a point that is left out of it by about 1 meV, on average.", "The bands have a gap of 4.08 eV, against a gap of 3.58 eV in r²SCAN with spin–orbit coupling.", "Within 0.3 eV of their bottom, the conduction bands have minima at Γ (one valley).", "A null Seebeck coefficient at one doping is where the Fermi level would lie over 0.5 eV beyond the gap, which wasn't calculated.", "The highest power factor is sought among the dopings of 10¹⁷ to 10²¹ per cm³ that give the coefficient the carriers' own sign, and leave the Fermi level within 0.5 eV of the gap. At 600 and 900 K it is still rising at one of those limits. At 600 and 900 K its coefficient is under 100 μV/K in size, so the carriers' own conduction of heat would leave a poor thermoelectric."], "on_the_method": {"known_error": "In our only tests with gaps over 1 eV in r²SCAN, on three oxides and TiCoSb, whose gaps reach 2.2 eV, it fell short of all 14 measured coefficients, typically by a third."}}, "run_times": {"this_property": ["r²SCAN+SOC single point with band energies, 5 runs (12 atoms, 36 k-points): from 15 s (bands at 9 k-points) to 50 s (bands at 98 k-points) on 16 vCPUs (AMD EPYC), summing to 2.8 min.", "Gaussian-process model of a hybrid's correction to the bands, 3 runs: 2 to 3 s each on 4 vCPUs (Intel Xeon), summing to 7 s.", "HSE06+SOC single point with band energies, 2 runs (12 atoms, 20 k-points, light settings): 3.8 min (bands at 12 k-points) and 4.5 min (bands at 18 k-points) on 16 vCPUs (AMD EPYC).", "BoltzTraP2, band interpolation and Boltzmann transport (12 atoms, 20 bands, 266 irreducible k-points): 7 s on 4 vCPUs (Intel Xeon).", "BoltzTraP2, band interpolation and search for valleys (12 atoms, 20 bands, 266 irreducible k-points): 4 s on 4 vCPUs (Intel Xeon).", "Together these used 3.0 vCPU-hours."]}}